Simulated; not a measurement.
{"formula": "SnW(PO4)2", "space_group": "C2/m", "property": "relaxed structure and formation energy", "method": {"name": "r²SCAN+U (U = 3 eV on W)", "program": "dft", "known_error": "On oxides and halides with a U in our tests, it missed measured formation enthalpies by 0.03 eV per atom and volumes by 1% on average. Its competing phases and elements may have used any of our builds. Put on one zero, their energies agreed within 0.13 meV per atom in nine of ten, but about one magnetic run in fifty ended in another state."}, "notes": ["A learned potential took the relaxation's first steps, and DFT finished it. No distortion of lower symmetry was looked for, except any that an order of spins or orbitals brings, so the crystal may be unstable against one.", "The values with spin–orbit coupling rest on a further run, with no atom moved and the spins started along c. All the others leave it out.", "The hull is built from a list of measured and predicted phases of these elements, in the same method. Most of those were relaxed by a learned potential and then loosely by DFT, which in a few left the potential's cell as it was.", "The energies of the metals with a U, and of O₂, F₂ and Cl₂, each have a shift that is fitted to measured formation enthalpies.", "A label such as O1 counts that element's sites, in the structure's order.", "Through its 6 O, Sn shares edges with 2 W, and corners with 6 P. Through its 6 O, W shares edges with 2 Sn, and corners with 6 P. Through its 4 O, P shares corners with 3 Sn and 3 W.", "Our list of phases has no other structure of this formula, so none was compared.", "Its gap is called direct or indirect in the zone of the magnetic cell, which is twice as large as the crystal's primitive cell and folds its bands.", "The formation energy isn't corrected for spin–orbit coupling.", "The gap in r²SCAN+U may be too narrow, but a U on Mo or W can also open a gap in a crystal that is really a metal.", "The magnetic orders were compared without spin–orbit coupling, which is strong on W, and can change which is lowest.", "r²SCAN+U can choose the wrong magnetic order, or give one to a crystal that really has none."], "caution": "Some of these results are doubtful; see the notes after them.", "structure": {"cell": {"a": 8.071, "b": 5.328, "c": 7.459, "beta": 92.21}, "sites": [["Sn", "2a", 0, 0, 0], ["W", "2c", 0, 0, 0.5], ["P", "4i", 0.364, 0, 0.7217], ["O", "4i", 0.24, 0, 0.5588], ["O", "4i", 0.2903, 0, 0.9039], ["O", "8j", 0.0269, 0.2614, 0.2983]], "relaxed_in": "r²SCAN+U (U = 3 eV on W)", "before_relaxation": {"source": "a calculated one from the Alexandria database", "space_group": "C2/m", "cell": {"a": 8.27, "b": 5.386, "c": 7.574, "beta": 91.12}, "sites": [["Sn", "2a", 0, 0, 0], ["W", "2c", 0, 0, 0.5], ["P", "4i", 0.3581, 0, 0.7229], ["O", "4i", 0.2372, 0, 0.5632], ["O", "4i", 0.2845, 0, 0.9047], ["O", "8j", 0.0339, 0.2621, 0.2979]]}}, "values": {"formation_energy_eV_per_atom": -2.182, "energy_above_hull_meV_per_atom": 39, "band_gap_eV": 2.01, "gap_is_direct": false, "least_direct_gap_eV": 2.03, "density_g_per_cm3": 5.1, "volume_Å3_per_atom": 13.36, "magnetic_order": "antiferromagnetic", "kind_of_order_is_decided_in_this_method": true, "net_moment_μB_per_formula_unit": 0.0, "band_gap_with_spin_orbit_eV": 2.05, "dimensions_of_bonding": 3, "is_polar": false, "nearest_neighbours_Å": {"P–O": 1.5, "W–O": 1.97, "Sn–O": 2.48}, "neighbours": {"Sn": "6 O (2 at 2.48 and 4 at 2.63 Å)", "W": "6 O (2 at 1.97 and 4 at 2.07 Å) [WO₆ octahedron, angles 85 to 95°]", "P": "4 O (1 at 1.50, 1 at 1.54 and 2 at 1.56 Å)", "O1": "1 P at 1.54 Å and 1 W at 1.97 Å (P–O–W 141°)", "O2": "1 P at 1.50 Å and 1 Sn at 2.48 Å (P–O–Sn 132°)", "O3": "1 P at 1.56 Å, 1 W at 2.07 Å (P–O–W 134°) and 1 Sn at 2.63 Å"}, "shortest_distances_of_other_pairs_Å": {"Sn–W": 3.73}, "lowest_mixture_of_other_formulas": [{"formula": "WP2O7", "space_group": "P2_1", "share_of_atoms": 0.37, "formation_energy_eV_per_atom": -2.334, "structure_is_from": "the Materials Project"}, {"formula": "Sn3(PO4)2", "space_group": "P2_1/c", "share_of_atoms": 0.361, "formation_energy_eV_per_atom": -2.084, "structure_is_from": "the Materials Project"}, {"formula": "WO(PO4)", "space_group": "P2_12_12_1", "share_of_atoms": 0.259, "formation_energy_eV_per_atom": -2.329, "structure_is_from": "the Materials Project"}, {"formula": "W", "share_of_atoms": 0.009}], "energy_above_that_mixture_meV_per_atom": 39}, "notes_on_the_results": {"notes": ["The formation energy is relative to grey Sn, W's fitted energy, black P (measured enthalpies usually start from red P or else from white P, which lies higher) and O₂'s fitted energy.", "The lowest calculated mixture of competing phases rests on the fitted energy of W, with which that metal's compounds are usually off by 0.1 eV for each of its atoms, and seldom by over 0.3. Alloys and other metal-rich compounds of W are left out in r²SCAN+U, and one of them might lower the mixture.", "Occupations of the d shells' natural orbitals, out of 1 for each spin, with U = 3 eV on W: W, majority 0.98 × 2, 0.32, 0.29, 0.22 and minority 0.30, 0.28, 0.17, 0.14, 0.12.", "The electrons with a U may settle in several states, and this is the lowest that a search found in this cell."]}, "run_times": {"relaxation_and_ground_state": ["The learned potential PET-MAD, first guess at the structure, which DFT may not use (12 atoms): 14 s on 4 vCPUs (AMD EPYC).", "r²SCAN+U single point, 12 runs: from 9 s (12 atoms, 63 k-points, light settings) to 18 s (24 atoms, 32 k-points, spin-polarised, light settings) on 4 vCPUs (AMD EPYC), summing to 2.9 min.", "r²SCAN+U single point, 6 runs (spin-polarised): from 8 s (24 atoms, 36 k-points, light settings) to 31 s (24 atoms, 128 k-points) on 16 vCPUs (AMD EPYC), summing to 82 s.", "r²SCAN+U search for the lowest filling of the orbitals, 2 runs (spin-polarised, light settings): 19 s (24 atoms, 12 k-points) and 65 s (12 atoms, 18 k-points) on 4 vCPUs (AMD EPYC).", "r²SCAN+U relaxation (12 atoms, 63 k-points, spin-polarised, 10 steps): 17 s on 16 vCPUs (AMD EPYC).", "r²SCAN+U single point with band energies, 4 runs (24 atoms, spin-polarised): from 12 s (24 k-points, bands at 13 k-points) to 52 s (128 k-points, bands at 146 k-points) on 16 vCPUs (AMD EPYC), summing to 2.1 min.", "r²SCAN+U+SOC single point with band energies (24 atoms, 24 k-points, bands at 13 k-points): 2.1 min on 16 vCPUs (AMD EPYC).", "Together these used 1.9 vCPU-hours."]}}